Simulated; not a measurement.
{"material": "amorphous SiO₂/largely crystalline HfO₂ with an oxide layer of 50% Gd and 50% Sm, at 3.6×10¹⁴ cations/cm²", "family": "thinner and thicker dipole layers between amorphous silica and largely crystalline hafnia", "design": {"dopant": "Sm", "codopant": "Gd", "share": 50, "cations": 4}, "added_cations_1e14_per_cm2": {"Gd": 1.81, "Sm": 1.81}, "method": "Learned potentials made this structure. NEP89 quenched the two films, and PET-MAD relaxed them, and then, with every mass set to 25 u, melted the middle of the stack at 5000 K, held it at 3200 K for 4.5 ps, cooled it to 1400 K in 9 ps and then to 100 K, and relaxed it. r²SCAN in VASP at 420 eV (PAW, Γ point, dipole correction) then relaxed it for up to 12 steps, towards 0.12 eV/Å. Atoms tagged 0 stayed where the potentials put them, and those tagged 2 moved as one body. A threshold shift is the vacuum step of a blank, which is the same stack with a layer of HfO₂, less this stack's. The learned potential is poor for open 4f shells, so it melted Y in place of Gd, and only the DFT relaxation tells the two apart. There Gd is trivalent, with its 4f electrons held in the core, so their levels are left out of the gap. The learned potential is poor for open 4f shells, so it melted Y in place of Sm, and only the DFT relaxation tells the two apart. There Sm is trivalent, with its 4f electrons held in the core, so their levels are left out of the gap. Our DFT code has no PAW file of Eu, Gd or Yb with 4f in the core, so VASP calculated these cells. The undoped ones are our DFT code's. The blank's layer has as many cations as this one. What HSE06 adds to the blank is taken from a blank with eight. No cell was tested for whether bonds still join the silica to the hafnia.", "check_against_measurements": "At this dose the method failed its check. With La, Al and Y, mean shifts from the blank were 0.165 V off, where predicting no shift gives 0.166, though the three came out in the measured order. From the stack with no layer, which wasn't the check's zero, they were 0.05 V off. The measured values were interpolated or scaled from other doses, and the other elements and quantities are unchecked at this one. Measured with Gd alone, in other stacks: about −0.35 V from a cap of unknown dose, though +0.11 V without the gate's silicon overlayer (Caraveo-Frescas et al., Applied Physics Letters, 2012). No measured shift was compared for Sm.", "limits": "There is no silicon channel, gate metal or fixed charge, and the layer was put at the interface by hand. The potentials have no explicit long-range electrostatics. PET-MAD's energies favour large dipoles more than r²SCAN's do, so it probably exaggerates differences between layers. The slab's free faces can set its gap. The melt's height is fixed by an assumed volume for each oxide, which the added thickness mostly repeats.", "note": "This is one small glass. Its step scatters from glass to glass by 0.6 to 1.2 V, depending on the layer, so only the mean of many is a prediction. A state's shares are of its weight inside VASP's PAW spheres, and another division would give other shares.", "caution": "Some of these results are doubtful; see the notes after them.", "zero_of_the_shifts": "The blank only adds HfO₂ to HfO₂, which should shift nothing, yet its vacuum step lies 0.21 ± 0.05 V from that of the stack with no layer, for an unknown cause. So the zero of these shifts is unsure by about that much, and those from the blank were mostly more negative than the measured ones.", "threshold_shift_of_all_cells_V": {"mean": -0.301, "standard_error": 0.076, "cells": 128, "mean_from_the_stack_with_no_layer": -0.088}, "r2SCAN": {"vacuum_step_hafnia_less_silica_eV": -0.008, "slab_gap_eV": 3.627, "highest_filled_state_shares": {"O": 0.91, "Si": 0.0, "Hf": 0.09, "Sm": 0.0, "Gd": 0.0}, "lowest_empty_state_shares": {"O": 0.17, "Si": 0.01, "Hf": 0.77, "Sm": 0.01, "Gd": 0.04}, "threshold_shift_V": -0.979, "largest_force_left_eV_per_angstrom": 0.144, "dopants": {"Gd": {"effective_coordination_number": 5.76, "oxygen_bond_angstrom": 2.334, "share_of_its_oxygens_on_Si": 0.54, "share_of_its_oxygens_on_Hf": 0.62}, "Sm": {"effective_coordination_number": 5.14, "oxygen_bond_angstrom": 2.308, "share_of_its_oxygens_on_Si": 0.73, "share_of_its_oxygens_on_Hf": 0.45}}, "Si_O_Si_bridges": 44, "oxygens_on_one_Si": 9, "O_O_bonds": 0}, "structure_from_the_learned_potentials": {"cell_angstrom": [10.5, 10.5, 28.0], "elements": "O O Si O O O O O O Si Si O Si Si Si O O O Si O O O Si O O O Si Si O O Si O O O Si O Si O O Si O O O O O Si O Si O Si Si O O Si Si Si O O O O O Si O O O O Si Si O O O O Hf Hf O Hf O O Hf O Hf O O Hf Hf O Hf O Hf O O O O O O Hf O O O O O Hf O Hf O O Hf Hf O O Hf O O O O O O O O O Hf O O O O Hf O O Hf Hf Hf O O Hf O Hf Hf O O O O O Hf O O O O Sm O O Sm O Gd Gd", "tags": "1000010001111101010001000001111010010001110111011001110010010001001010101112121211112221212222111111221111212121222121221211221211112222222211221111111111", "positions_angstrom": [[5.276, 4.523, 10.19], [2.27, 1.735, 8.418], [4.449, 5.534, 6.22], [8.019, 7.15, 5.228], [8.524, 3.012, 6.452], [9.533, 5.747, 10.02], [5.318, 6.712, 5.479], [0.569, 9.319, 8.668], [6.514, 10.289, 7.718], [2.876, 0.739, 9.59], [2.637, 7.094, 11.67], [5.798, 8.663, 9.745], [8.873, 9.698, 12.717], [0.887, 0.631, 12.078], [6.81, 8.898, 8.535], [8.322, 0.489, 13.563], [5.598, 1.404, 5.855], [8.329, 9.039, 9.14], [6.651, 0.181, 6.12], [6.735, 7.722, 7.425], [9.37, 0.597, 7.871], [6.165, 1.521, 12.314], [8.494, 4.187, 7.565], [1.124, 5.967, 8.343], [9.398, 8.479, 6.918], [2.342, 7.92, 7.196], [1.857, 1.486, 6.83], [9.743, 4.108, 10.131], [4.796, 4.332, 12.82], [2.35, 7.407, 13.194], [7.062, 1.462, 13.674], [7.057, 4.287, 8.265], [4.943, 9.811, 12.058], [2.818, 5.676, 6.126], [5.484, 4.293, 8.61], [7.686, 8.887, 12.028], [4.62, 2.615, 6.353], [8.17, 0.663, 5.683], [8.886, 5.684, 7.148], [5.028, 8.478, 11.139], [1.455, 0.028, 13.519], [3.468, 8.195, 10.845], [1.88, 10.378, 6.598], [5.538, 7.064, 11.884], [0.894, 4.32, 10.414], [0.657, 5.924, 9.863], [4.791, 5.529, 7.815], [5.258, 5.36, 11.644], [4.197, 1.304, 10.382], [1.972, 9.331, 7.831], [1.638, 6.504, 6.877], [8.926, 3.51, 11.379], [10.002, 10.376, 11.735], [8.11, 4.211, 12.617], [9.27, 1.555, 6.548], [6.573, 7.714, 5.806], [1.214, 7.0, 10.868], [0.367, 1.914, 6.271], [4.869, 4.063, 5.62], [9.58, 8.56, 13.684], [4.868, 2.918, 7.954], [9.285, 6.987, 6.266], [3.149, 9.836, 8.823], [6.459, 3.445, 16.462], [9.59, 3.572, 8.593], [6.321, 9.27, 5.333], [4.695, 0.918, 11.949], [9.541, 9.507, 8.174], [1.782, 0.487, 10.742], [3.066, 2.214, 6.033], [3.437, 5.693, 11.367], [0.346, 6.641, 5.875], [4.826, 4.58, 18.615], [1.808, 1.999, 14.4], [10.156, 0.648, 19.094], [3.116, 0.723, 21.235], [6.5, 0.486, 19.057], [8.366, 9.815, 20.756], [6.553, 7.264, 16.54], [6.615, 7.41, 22.77], [10.31, 1.903, 17.311], [3.373, 2.159, 15.68], [10.111, 5.933, 19.172], [3.001, 1.653, 17.597], [10.116, 5.971, 21.246], [3.112, 4.597, 22.72], [8.369, 3.306, 22.343], [4.688, 7.869, 17.095], [4.867, 8.558, 22.34], [6.569, 5.551, 18.982], [1.367, 7.087, 20.954], [4.864, 1.842, 20.95], [4.866, 7.089, 20.952], [3.114, 9.847, 22.703], [8.293, 0.813, 17.172], [8.386, 9.86, 18.623], [7.009, 8.313, 15.086], [1.4, 0.285, 17.037], [0.135, 2.15, 15.393], [6.862, 8.574, 18.158], [10.114, 7.409, 22.769], [3.116, 5.97, 21.246], [3.133, 0.394, 19.165], [2.993, 6.874, 17.433], [3.592, 1.661, 12.85], [1.453, 2.806, 17.929], [6.615, 5.973, 21.244], [4.834, 9.451, 18.603], [10.12, 2.156, 22.763], [6.985, 5.184, 11.986], [8.366, 8.561, 22.341], [4.148, 5.239, 16.773], [8.371, 4.565, 20.764], [1.37, 1.841, 20.944], [1.361, 9.813, 20.756], [4.723, 2.657, 18.193], [6.618, 9.853, 22.712], [2.905, 8.443, 18.735], [4.871, 9.814, 20.757], [10.121, 4.599, 22.721], [1.188, 9.572, 18.64], [3.116, 2.153, 22.77], [1.591, 7.581, 16.317], [9.049, 3.569, 17.324], [4.862, 4.563, 20.764], [4.865, 3.306, 22.345], [2.389, 3.88, 13.978], [6.616, 4.6, 22.714], [8.596, 5.03, 18.632], [7.949, 4.457, 15.585], [6.322, 1.472, 17.066], [8.226, 6.015, 16.849], [8.364, 7.09, 20.952], [10.118, 0.722, 21.237], [6.616, 2.159, 22.766], [1.366, 8.557, 22.341], [6.616, 0.724, 21.238], [3.118, 7.407, 22.772], [10.115, 9.851, 22.712], [8.367, 1.841, 20.95], [0.919, 2.219, 12.441], [3.25, 5.714, 19.114], [1.369, 3.306, 22.342], [1.366, 4.562, 20.761], [6.258, 1.278, 15.034], [7.64, 3.06, 13.721], [4.728, 0.211, 17.104], [2.731, 3.599, 11.92], [9.962, 8.712, 18.276], [8.842, 5.176, 13.72], [1.108, 8.527, 14.467], [6.42, 5.652, 15.032], [7.549, 7.192, 13.331], [4.499, 4.0, 14.963]]}, "structure_after_r2SCAN": {"cell_angstrom": [10.5, 10.5, 28.0], "elements": "O O Si O O O O O O Si Si O Si Si Si O O O Si O O O Si O O O Si Si O O Si O O O Si O Si O O Si O O O O O Si O Si O Si Si O O Si Si Si O O O O O Si O O O O Si Si O O O O Hf Hf O Hf O O Hf O Hf O O Hf Hf O Hf O Hf O O O O O O Hf O O O O O Hf O Hf O O Hf Hf O O Hf O O O O O O O O O Hf O O O O Hf O O Hf Hf Hf O O Hf O Hf Hf O O O O O Hf O O O O Sm O O Sm O Gd Gd", "tags": "1000010001111101010001000001111010010001110111011001110010010001001010101112121211112221212222111111221111212121222121221211221211112222222211221111111111", "positions_angstrom": [[5.188, 4.507, 10.171], [2.27, 1.735, 8.418], [4.449, 5.534, 6.22], [8.019, 7.15, 5.228], [8.524, 3.012, 6.452], [9.532, 5.755, 10.022], [5.318, 6.712, 5.479], [0.569, 9.319, 8.668], [6.514, 10.289, 7.718], [2.853, 0.723, 9.578], [2.623, 7.112, 11.758], [5.785, 8.631, 9.723], [8.804, 9.607, 12.634], [0.78, 0.573, 11.966], [6.81, 8.898, 8.535], [8.207, 0.35, 13.52], [5.598, 1.404, 5.855], [8.328, 9.041, 9.135], [6.651, 0.181, 6.12], [6.735, 7.722, 7.425], [9.37, 0.597, 7.871], [6.165, 1.462, 12.151], [8.494, 4.187, 7.565], [1.124, 5.967, 8.343], [9.398, 8.479, 6.918], [2.342, 7.92, 7.196], [1.857, 1.486, 6.83], [9.754, 4.11, 10.118], [4.825, 4.181, 12.746], [2.306, 7.5, 13.262], [6.981, 1.364, 13.553], [7.057, 4.287, 8.265], [4.945, 9.758, 12.036], [2.818, 5.676, 6.126], [5.484, 4.293, 8.61], [7.636, 8.771, 11.946], [4.62, 2.615, 6.353], [8.17, 0.663, 5.683], [8.886, 5.684, 7.148], [5.058, 8.413, 11.139], [1.358, 0.003, 13.394], [3.488, 8.142, 10.864], [1.88, 10.378, 6.598], [5.578, 6.993, 11.861], [0.898, 4.335, 10.376], [0.66, 5.95, 9.872], [4.791, 5.529, 7.815], [5.248, 5.305, 11.653], [4.155, 1.298, 10.37], [1.972, 9.331, 7.831], [1.638, 6.504, 6.877], [8.928, 3.44, 11.311], [9.89, 10.326, 11.63], [8.108, 4.099, 12.562], [9.27, 1.555, 6.548], [6.573, 7.714, 5.806], [1.223, 6.997, 10.899], [0.367, 1.914, 6.271], [4.869, 4.063, 5.62], [9.53, 8.509, 13.625], [4.868, 2.918, 7.954], [9.285, 6.987, 6.266], [3.149, 9.836, 8.823], [6.459, 3.18, 16.552], [9.59, 3.572, 8.593], [6.321, 9.27, 5.333], [4.676, 0.852, 11.91], [9.541, 9.507, 8.174], [1.735, 0.427, 10.679], [3.066, 2.214, 6.033], [3.434, 5.703, 11.504], [0.346, 6.641, 5.875], [4.75, 4.146, 18.39], [1.636, 1.942, 14.257], [10.04, 0.181, 18.838], [2.986, 0.248, 20.996], [6.37, 0.116, 18.84], [8.236, 9.34, 20.517], [6.401, 6.845, 16.447], [6.485, 6.934, 22.53], [10.148, 1.506, 17.141], [3.167, 1.827, 15.508], [10.004, 5.494, 18.962], [2.852, 1.177, 17.372], [9.986, 5.495, 21.007], [2.982, 4.121, 22.481], [8.239, 2.831, 22.104], [4.543, 7.539, 16.881], [4.737, 8.082, 22.101], [6.43, 5.188, 18.793], [1.237, 6.612, 20.715], [4.734, 1.366, 20.71], [4.736, 6.614, 20.712], [2.984, 9.372, 22.464], [8.144, 0.46, 16.976], [8.255, 9.461, 18.409], [6.935, 8.003, 15.094], [1.255, -0.214, 16.724], [-0.043, 1.907, 15.236], [6.704, 8.174, 18.033], [9.984, 6.934, 22.53], [2.986, 5.495, 21.007], [2.995, -0.081, 18.905], [2.918, 6.496, 17.336], [3.6, 1.583, 12.842], [1.316, 2.294, 17.771], [6.485, 5.498, 21.004], [4.71, 9.06, 18.395], [9.99, 1.681, 22.524], [6.985, 5.075, 11.931], [8.236, 8.085, 22.102], [4.136, 4.927, 16.588], [8.241, 4.09, 20.524], [1.24, 1.365, 20.705], [1.231, 9.337, 20.517], [4.534, 2.237, 17.952], [6.488, 9.377, 22.473], [2.887, 7.974, 18.684], [4.741, 9.338, 20.518], [9.991, 4.124, 22.481], [1.075, 9.005, 18.344], [2.986, 1.678, 22.53], [1.404, 7.49, 16.594], [9.014, 3.214, 17.177], [4.731, 4.088, 20.525], [4.735, 2.831, 22.105], [2.354, 3.767, 13.888], [6.486, 4.124, 22.475], [8.465, 4.633, 18.472], [7.924, 4.156, 15.506], [6.186, 1.142, 16.949], [8.144, 5.693, 16.743], [8.234, 6.614, 20.713], [9.988, 0.246, 20.997], [6.486, 1.684, 22.526], [1.236, 8.081, 22.102], [6.486, 0.248, 20.998], [2.988, 6.932, 22.533], [9.985, 9.375, 22.472], [8.237, 1.365, 20.71], [0.819, 2.169, 12.287], [3.157, 5.252, 18.889], [1.239, 2.83, 22.103], [1.236, 4.086, 20.522], [6.053, 1.274, 14.851], [7.622, 2.917, 13.622], [4.642, -0.158, 16.868], [2.757, 3.502, 11.754], [9.765, 8.282, 18.061], [8.873, 5.0, 13.681], [1.014, 8.61, 14.678], [6.4, 5.31, 14.923], [7.591, 7.05, 13.306], [4.521, 3.553, 14.833]]}, "notes_on_the_results": {"known_limit": "Where our DFT code holds a lanthanide's 4f shell in the core, it uses pslibrary's PAW files with an added f projector. That projector was set by agreement with VASP, so a repeat in VASP isn't wholly independent. "}, "run_times": ["melt and quench of 2 cells with the learned potential PET-MAD, 64 runs (154 atoms): 2,703 to 4,880 s each on 4 vCPUs (AMD EPYC).", "r²SCAN relaxation in VASP, 128 runs (154 atoms): 825 to 3,685 s each on 16 vCPUs (AMD EPYC, Intel Xeon).", "HSE06 single point in VASP, 4 runs (154 atoms): 1,452 to 1,565 s each on 16 vCPUs (AMD EPYC)."]}